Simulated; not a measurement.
{"formula": "K2Ba3Cu2Sb2S10", "space_group": "C2/m", "property": "spin–orbit splittings at the band edges", "method": {"name": "r²SCAN with spin–orbit coupling", "program": "dft", "known_error": "In our tests on 11 semiconductors with no atom heavier than tellurium, r²SCAN's split-off energies were typically 5% under the measured ones (in Carrier and Wei, arXiv:cond-mat/0403409), while its gaps are usually too narrow, and its spin splittings have had only one test against measurement (Sakano et al., arXiv:1205.3005)."}, "notes": ["The bands, and so the gap, were made self-consistent with spin–orbit coupling, with no atom moved.", "The crystal has an inversion, which with time reversal keeps every level twofold, so no band's spins are split.", "Coordinates of k are in the reciprocal axes of the conventional cell.", "The remaining notes are on the crystal's structure and ground state.", "r²SCAN+rVV10 puts Cu's and Ag's filled d levels too high, so such a compound's gap is typically 0.6 to 1.1 eV too narrow, and can close."], "values": {"r²SCAN_gap_without_the_coupling_eV": 1.47, "r²SCAN_gap_with_the_coupling_eV": 1.46, "valence_top_at": "near k = (0.94, 0.39, −0.5)", "conduction_bottom_at": "near k = (0.97, 0.36, 0)", "valence_spin_splitting_meV": 0, "valence_spin_splitting_coefficient_α_eV_Å": 0, "conduction_spin_splitting_meV": 0, "conduction_spin_splitting_coefficient_α_eV_Å": 0}, "structure": {"cell": {"a": 15.725, "b": 7.275, "c": 9.195, "beta": 115.26}, "sites": [["K", "4i", 0.2901, 0, 0.0646], ["Ba", "2a", 0, 0, 0], ["Ba", "4i", 0.1668, 0, 0.5083], ["Cu", "4h", 0, 0.2943, 0.5], ["Sb", "4i", 0.4319, 0, 0.7851], ["S", "4i", 0.381, 0, 0.4943], ["S", "8j", 0.066, 0.148, 0.7383], ["S", "8j", 0.172, 0.2542, 0.214]], "relaxed_in": "r²SCAN+rVV10", "starting_structure": "a calculated one from the Open Quantum Materials Database"}, "ground_state": {"method": "r²SCAN+rVV10", "program": "dft", "energy_above_hull_meV_per_atom": 4, "magnetic_order": "none"}, "notes_on_the_results": {"notes": ["Without the coupling, neither edge is a threefold level that lies clear of the other bands, so no split-off energy is given."]}, "run_times": {"this_property": ["r²SCAN single point (19 atoms, 30 k-points): 14 s on 4 vCPUs (AMD EPYC).", "r²SCAN single point (19 atoms, 100 k-points): 11 s on 16 vCPUs (AMD EPYC).", "r²SCAN single point with band energies, 3 runs (19 atoms, 30 k-points): from 10 s (bands at 17 k-points) to 16 s (bands at 67 k-points) on 16 vCPUs (AMD EPYC), summing to 40 s.", "r²SCAN+SOC single point with band energies (19 atoms, 30 k-points, with a search for the band edges over many further k-points): 29 s on 16 vCPUs (AMD EPYC).", "Together these used 22 vCPU-minutes."]}}